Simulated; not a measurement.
{"formula": "GdVO2(SeO3)2", "space_group": "P2_1/m", "property": "refractive index and optical absorption", "method": {"name": "r²SCAN by independent particles, moved to HSE06's gap, without excitons, local fields, phonons or spin–orbit coupling", "program": "dft", "known_error": "We have no test on magnets, and in our tests on 54 other crystals with direct gaps over 1.2 eV, it missed the refractive index measured below the gap by 3% on average."}, "notes": ["In a magnet one shift for all transitions is crude, and those within an ion's own shell, which colour many such crystals, are missing. r²SCAN misplaces the f levels of Gd, so the transitions from or to them are unreliable.", "The onsets share the error of HSE06's gap. In our tests on 25 oxides of early transition metals to which it gave 2 to 4 eV, HSE06 missed the measured gap, mostly an edge of absorption, by 0.4 eV on average, and was usually too wide.", "Coordinates of k are in the reciprocal axes of the conventional cell.", "The remaining notes are on the crystal's structure and ground state.", "The gap in r²SCAN is typically 20 to 30% too narrow, by our tests.", "r²SCAN can choose the wrong magnetic order, or give one to a crystal that really has none."], "caution": "The crystal's structure or ground state is in some doubt; see the notes after the results.", "structure": {"cell": {"a": 6.742, "b": 6.965, "c": 13.589, "beta": 90.87}, "sites": [["Gd", "2e", 0.0782, 0.25, 0.0671], ["Gd", "2e", 0.6291, 0.25, 0.8624], ["V", "4f", 0.3785, 0.0089, 0.6182], ["Se", "2e", 0.0347, 0.25, 0.3485], ["Se", "2e", 0.1108, 0.25, 0.8393], ["Se", "2e", 0.55, 0.25, 0.1338], ["Se", "2e", 0.795, 0.25, 0.5929], ["O", "2e", 0.3087, 0.25, 0.5776], ["O", "2e", 0.3078, 0.25, 0.9178], ["O", "2e", 0.5761, 0.25, 0.3853], ["O", "2e", 0.7118, 0.25, 0.0384], ["O", "2e", 0.7955, 0.25, 0.7159], ["O", "2e", 0.9835, 0.25, 0.2281], ["O", "4f", 0.0245, 0.577, 0.1003], ["O", "4f", 0.0988, 0.5543, 0.6106], ["O", "4f", 0.3587, 0.5552, 0.4338], ["O", "4f", 0.3825, 0.0743, 0.1029], ["O", "4f", 0.4202, 0.0576, 0.733]], "relaxed_in": "r²SCAN", "starting_structure": "a measured one from the Crystallography Open Database"}, "values": {"refractive_index_at_long_wavelengths": 2.15, "electronic_permittivity": 4.61, "refractive_index_at_589_nm": 2.27, "refractive_index_at_589_nm_by_polarisation": {"at 36° from c": 2.12, "at 37° from a": 2.13, "along b": 2.53}, "birefringence_at_long_wavelengths": 0.272, "birefringence_at_589_nm": 0.406, "abbe_number": 9.2, "onset_of_direct_absorption_at_1_per_μm_eV": 2.75, "onset_above_band_gap_eV": 0.0, "onset_of_direct_absorption_at_10_per_μm_eV": 3.14, "direct_absorption_at_589_nm_per_μm": 0, "efficiency_of_an_ideal_solar_cell_0.5_μm_thick_by_direct_absorption_percent": 7.8}, "ground_state": {"method": "r²SCAN", "program": "dft", "energy_above_hull_meV_per_atom": 0, "magnetic_order": "ferromagnetic", "kind_of_order_is_decided_in_this_method": false}, "notes_on_the_results": {"notes": ["Every transition is moved up by 0.88 eV, which makes the least direct gap 2.75 eV, as in HSE06. That is also its band gap.", "The transition across r²SCAN's least direct gap, at the zone-boundary point k = (0.5, 0, −0.5), is allowed: its Kane energy 2|p|²/m is 1.91 eV, as a mean over polarisations. That is summed over the 2 transitions within about 0.03 eV of the lowest.", "Some polarisation reaches 1 per μm at 2.75 eV, and at 3.76 eV all of them do, a spread of 1.01 eV. The first polarisation lies along b and the last nearly perpendicular to the ab plane, 90° apart.", "Up to 10 eV, the mean ε₂, smoothed by 0.1 eV, has peaks of 1.5 at 3.2 eV, 3.2 at 4.9 eV and 4.6 at 7.2 eV.", "Sunlight (AM1.5G) offers 3.5 mA/cm² above the band gap of 2.75 eV, of which a film 500 nm thick on a mirror, with no reflection at its front, absorbs 3.5. With only the radiative loss of a perfect absorber with that gap, a film's efficiency would be 7.8%.", "The remaining notes are on the crystal's structure and ground state.", "The magnetic order is undecided, since the lowest states are too close to rank with confidence."]}, "run_times": {"this_property": ["HSE06 single point with band energies (48 atoms, 12 k-points, bands at 7 k-points, spin-polarised): 52 s on 32 vCPUs (AMD EPYC).", "r²SCAN single point with independent-particle optics (48 atoms, 64 k-points, 443 bands, k·p interpolation between the k-points, spin-polarised): 6.3 min on 16 vCPUs (Intel Xeon).", "r²SCAN single point with independent-particle optics (48 atoms, 64 k-points, 1 k-point for the optics, 135 empty bands, spin-polarised): 2.7 min on 16 vCPUs (AMD EPYC).", "Together these used 2.9 vCPU-hours."]}}